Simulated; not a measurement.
{"film": "amorphous Si₃N₄", "guest": "Sn", "method": "Plane-wave PAW DFT in our DFT code, at Γ, in fixed periodic cells with one added atom of the guest. Many starts were proposed by a learned potential, and r²SCAN found every structure here, with a cutoff of 330 eV, coarse grids and a held total spin. Energies are single points at those structures, with a free spin and the program's search for lower electronic states, in r²SCAN, r²SCAN+rVV10 and PBEsol at 570 eV, and in HSE06 and DD-PBE0 at 510 eV. (The cutoffs are smooth, and the program's warnings quote their upper ends, 10% higher.) Another method may prefer another site, spin or path than r²SCAN's. DD-PBE0 is PBE0 with 1/ε∞ of exact exchange, here 0.24. A full shell with a wide gap was tested for a magnetic state only in r²SCAN. There is no spin–orbit coupling, and no thermal or zero-point term. A cell's highest filled and lowest empty Kohn–Sham levels are given where they lie at the guest, shifted for its images, which can put them outside the gap.", "cells": "The film is modelled by 6 periodic cells, with no surface, which were chosen from 32 for a low energy, a wide gap and few dangling bonds. First learned NEP potentials quenched them from the melt at a median rate of about 20 K/ps and a chosen density, with springs against gas molecules, and the learned PET-MAD-S 1.6 annealed those. r²SCAN, in an earlier build of our DFT code, then aged each by keeping whichever of over 100 local disturbances lowered it, and r²SCAN+rVV10 relaxed it to zero stress. This record uses 4 of them.", "check_against_measurements": "We found no measured energy of solution or charge level to check these against. Ten ions' bonds in silica, two silicate glasses and As₂Se₃ were a mean of 3.7% from those in X-ray absorption, and mostly too long, which missed our mark of 3%. The measured ions have compensating charges nearby, which these lack, and six are in a glass of another composition.", "known_errors": "Cells scatter by a median 0.14 eV, and in 10 trials another seed's first search moved the stablest energy by a mean of 0.15 eV (each about 6% of a typical one), and at worst by 0.65 eV. In cells four times as large, 9 energies at charge +1 moved by a mean of 0.02 eV (about 1%), 16 at +2 by 0.10 eV (2%), and 10 at higher charges by 0.25 eV (5%), and at worst by 0.53 eV. About a tenth of charged sites have a potential that is centred away from the guest, and can be further off. VASP's r²SCAN, at the same structures, differed from 21 energies of solution by a mean of 0.04 eV (1.5%). A search twice as hard found a site over 0.1 eV lower for 16 of 81 charges, and ended that much higher for 3. Real films have rarer and deeper sites, and other defects, than a few small cells do, and their density may differ.", "film_alone": {"atoms_in_a_cell": {"N": 64, "Si": 48}, "density_g_per_cm3": 3.08, "r²SCAN_permittivity_at_Γ_as_a_median_of_three_cells": {"static": 8.44, "optical": 4.11}, "gap_at_Γ_eV": {"r²SCAN": 3.44, "r²SCAN+rVV10": 3.4, "PBEsol": 2.91, "HSE06": 4.31, "DD-PBE0": 4.98}, "flaws_summed_over_these_cells": {"N with 4 bonds": 14, "N with 2 bonds": 8, "Si with 5 bonds": 6}}, "definitions": "An energy of solution is that of moving one atom from its own crystal (white (β) Sn, relaxed in each semilocal method on a dense mesh), or from the vacuum, to the lowest site found in a cell. Any electrons go to or from the middle of that method's gap. A real contact sets another Fermi level, and each eV higher adds the charge × 1 eV, so a negative energy needn't mean that the metal dissolves. A charge is the whole cell's, and needn't be the guest's oxidation state. Its images are corrected by Kumagai and Oba's scheme. Charges from 0 to +4 were tried. A learned potential relaxed over 100 starts in a cell, in its voids and its bonds, and at each charge r²SCAN relaxed the lowest few and some others. In cell 4 r²SCAN also started from low sites found there for Pb. The guest replaces no atom, so a slow reaction with the film could end lower. A charge has values only if r²SCAN leaves no loose electron, hole or spin in the film in at least half of the cells, though the film's own bonds may take up or give a pair of electrons. A level under 0 or over the gap lies in a band. Two of the film's atoms count as bonded up to 0.33 Å over their covalent radii's sum, unless both are Si, Ge, B or P and they share two or more N, O or C neighbours. A bond is listed as broken or made only if their distance also changes by over 0.5 Å, and a metal's contacts with metals, Si or Ge aren't listed.", "stablest_charge_at_mid-gap": {"r²SCAN": "0", "r²SCAN+rVV10": "0", "PBEsol": "0", "HSE06": "0", "DD-PBE0": "0"}, "its_mean_energy_of_solution_eV": {"from_its_crystal": {"r²SCAN": 1.84, "r²SCAN+rVV10": 1.6, "PBEsol": 1.24}, "from_the_free_atom": {"r²SCAN": -1.29, "r²SCAN+rVV10": -1.79, "PBEsol": -2.32, "HSE06": -1.22, "DD-PBE0": -1.22}}, "references'_moments_μB": {"the_free_atom": 2.0}, "mean_charge_levels_over_the_valence_edge_eV": {"r²SCAN": {"+4/+2": -0.46, "+2/0": 1.35}, "r²SCAN+rVV10": {"+4/+2": -0.46, "+2/0": 1.34}, "PBEsol": {"+4/+2": -0.64, "+2/0": 1.07}, "HSE06": {"+4/+2": 0.12, "+2/0": 1.96}, "DD-PBE0": {"+4/+2": 0.45, "+2/0": 2.29}}, "methods_agree_on": {"the_stablest_charge": true, "the_sign_from_its_crystal": true, "the_sign_from_the_free_atom": true}, "by_charge": {"0": {"mean_from_its_crystal_eV": {"r²SCAN": 1.84, "r²SCAN+rVV10": 1.6, "PBEsol": 1.24}, "mean_from_the_free_atom_eV": {"r²SCAN": -1.29, "r²SCAN+rVV10": -1.79, "PBEsol": -2.32, "HSE06": -1.22, "DD-PBE0": -1.22}, "r²SCAN_lowest_sites": {"cell 1": {"from_its_crystal_eV": 0.88, "film's_bonds_changed": {"broken": {"Si–N": 5}, "made": {"Si–N": 9, "Si–Si": 1}}, "neighbours_Å": "N 2.30, N 2.31, N 2.44", "guest's_Bader_charge_e": 1.26, "cell's_moment_μB": 0, "atoms_within_3.6_Å_of_the_guest_xyz": "N 0.63 1.74 1.37; N 1.71 1.13 -1.08; N -1.33 1.72 -1.11; Si 1.34 2.55 -0.03; N 1.00 -0.46 2.70; N 2.35 -1.71 0.62; N -0.17 0.40 -3.04; N -1.45 -2.62 -0.92; Si -2.80 0.86 -1.32; Si 1.43 -2.02 2.13; N -0.03 -2.82 1.67; Si 1.56 0.47 -2.86; Si -0.72 2.34 2.38; N -3.39 -0.54 -0.53; Si 1.93 1.22 2.66; Si -0.35 -3.54 0.15; Si -1.31 3.29 -0.34; Si -2.89 -2.13 -0.06"}, "cell 2": {"from_its_crystal_eV": 3.61, "film's_bonds_changed": {"broken": {"Si–N": 2}, "made": {"Si–N": 2, "Si–Si": 1}}, "neighbours_Å": "N 2.23, N 2.39, Si 2.90", "cell's_moment_μB": 0, "lowest_empty_level": {"over_the_film's_valence_edge_eV": 2.65, "share_on_the_guest": 0.45}, "atoms_within_3.6_Å_of_the_guest_xyz": "N 0.35 1.76 1.34; N 0.80 -1.27 1.86; N -1.40 -2.33 -0.19; N 0.95 -2.05 -1.56; N 0.99 0.39 -2.59; Si -0.80 -2.13 -1.81; Si 0.98 0.54 2.69; N -2.96 -0.18 -0.37; N -1.48 -0.68 -2.52; Si -1.21 2.13 2.01; Si 1.96 -0.95 -2.47; N 2.53 2.05 -0.69; Si 1.67 1.90 -2.22; Si -2.95 -1.64 0.56; N 2.51 1.18 2.03; Si 2.06 2.59 1.01; N 0.33 2.93 -1.84; Si -2.87 0.22 -2.01; N 3.28 -1.10 0.69; Si 2.34 -2.24 1.46; N -0.77 0.97 3.35; Si -0.41 0.16 -3.56"}, "cell 3": {"from_its_crystal_eV": 2.23, "film's_bonds_changed": {"broken": {"Si–N": 1}}, "neighbours_Å": "N 2.33, N 2.34, N 2.67", "guest's_Bader_charge_e": 1.06, "cell's_moment_μB": 0, "atoms_within_3.6_Å_of_the_guest_xyz": "N -0.11 -0.89 -2.15; N -1.65 -1.65 -0.09; N -0.29 -0.72 2.55; N -2.48 0.44 1.16; Si -2.89 -0.55 -0.27; Si 1.08 0.26 -2.77; N 1.97 -1.96 1.32; N 1.29 2.82 0.32; Si -1.38 0.15 -2.83; Si 0.66 0.80 2.99; N 2.35 0.90 -1.94; Si -1.24 2.62 -1.40; Si 0.70 -2.14 2.33; N -0.40 2.05 2.53; Si -2.07 -0.49 2.59; Si -0.18 3.13 1.21; N -1.63 3.00 0.27; Si 2.68 1.94 0.94; N -2.88 0.22 -1.89; Si -1.22 -3.24 -0.14; N 2.31 1.18 2.46; Si 0.37 -2.57 -2.49"}, "cell 4": {"from_its_crystal_eV": 0.63, "film's_bonds_changed": {"broken": {"Si–N": 4}, "made": {"Si–N": 5, "Si–Si": 1}}, "neighbours_Å": "N 2.08, N 2.44, N 2.57", "guest's_Bader_charge_e": 1.25, "cell's_moment_μB": 0, "atoms_within_3.6_Å_of_the_guest_xyz": "N 0.61 -1.15 1.62; N -0.94 1.80 1.36; N 2.07 1.50 0.15; N 0.69 1.53 -2.18; Si 0.98 -2.66 0.91; N 1.68 -2.42 -0.63; Si -2.38 1.99 0.32; Si 1.38 2.67 -1.00; N -3.22 0.48 0.21; N -1.81 2.52 -1.19; Si 1.35 -0.50 3.00; Si -1.32 1.03 2.91; Si 1.69 0.30 -2.99; Si -0.90 2.11 -2.63; N -0.68 -2.72 -2.11; Si 0.98 -2.62 -2.21"}}}, "+2": {"mean_from_its_crystal_eV": {"r²SCAN": 2.57, "r²SCAN+rVV10": 2.32, "PBEsol": 2.02}, "mean_from_the_free_atom_eV": {"r²SCAN": -0.56, "r²SCAN+rVV10": -1.07, "PBEsol": -1.55, "HSE06": -0.82, "DD-PBE0": -0.83}, "r²SCAN_lowest_sites": {"cell 1": {"from_its_crystal_eV": 2.36, "charge_correction_in_that_eV": 0.6, "film's_bonds_changed": {"broken": {"Si–N": 4}, "made": {"Si–N": 7}}, "neighbours_Å": "N 2.27, N 2.36, N 2.49", "guest's_Bader_charge_e": 1.28, "cell's_moment_μB": 0, "atoms_within_3.6_Å_of_the_guest_xyz": "N 1.72 1.19 -0.89; N -1.34 1.72 -0.90; N 0.69 1.77 1.61; N -0.16 0.43 -2.85; Si 1.35 2.57 0.20; N 2.31 -1.70 0.80; N 0.92 -0.53 2.90; N -1.48 -2.61 -0.73; Si -2.83 0.86 -1.13; Si 1.58 0.51 -2.75; Si 1.39 -2.06 2.29; N -0.07 -2.83 1.85; Si 1.74 0.99 2.83; N -3.41 -0.53 -0.33; Si -1.24 1.74 -2.75; Si -0.73 2.34 2.55; Si -1.31 3.31 -0.15; Si -0.37 -3.53 0.33"}, "cell 2": {"from_its_crystal_eV": 3.87, "charge_correction_in_that_eV": 0.44, "film's_bonds_changed": {"broken": {"Si–N": 3}, "made": {"Si–N": 3}}, "neighbours_Å": "N 2.13, N 2.29, N 2.52, N 2.67", "guest's_Bader_charge_e": 1.26, "cell's_moment_μB": 0, "highest_filled_level": {"over_the_film's_valence_edge_eV": 0.36, "share_on_the_guest": 0.31}, "atoms_within_3.6_Å_of_the_guest_xyz": "N -0.32 -1.41 1.56; N 0.19 -0.11 -2.28; N 2.51 -0.22 0.18; N 1.03 2.25 1.00; N -1.36 -2.11 -1.18; Si -1.37 -0.75 -2.31; N -1.48 0.95 2.31; Si 1.06 1.25 -2.49; Si -0.15 2.00 2.28; Si -1.68 -0.75 2.43; Si 2.57 1.44 0.88; N -2.34 2.07 -0.02; Si -0.37 -3.12 1.22; Si -2.94 1.10 1.32; N 0.90 2.81 -1.70; Si 0.04 -3.13 -1.55; N 0.81 -3.41 -0.03; N -3.13 -0.58 1.57; N -2.52 0.63 -2.43"}, "cell 3": {"from_its_crystal_eV": 2.13, "charge_correction_in_that_eV": 0.81, "film's_bonds_changed": "none", "neighbours_Å": "N 2.24, N 2.39, N 2.40, N 2.57", "guest's_Bader_charge_e": 1.27, "cell's_moment_μB": 0, "atoms_within_3.6_Å_of_the_guest_xyz": "N 1.33 -1.47 1.04; N -2.05 -1.19 -0.30; N -0.78 -0.24 2.26; N -0.64 -0.42 -2.46; Si 0.11 -1.76 2.15; Si 0.56 0.78 -2.90; Si 0.17 1.31 2.79; N 1.89 1.43 -2.20; N -3.02 0.90 0.90; N 1.80 1.66 2.18; Si -1.71 -2.80 -0.42; Si -3.30 -0.08 -0.51; Si 2.22 2.42 0.65; N 0.85 3.28 -0.03; N 3.20 1.14 -0.06; N -0.67 -3.17 1.17; N -0.86 2.51 2.21; Si -2.59 0.00 2.31; Si -0.13 -2.07 -2.79; N 1.46 -2.20 -2.30"}, "cell 4": {"from_its_crystal_eV": 1.92, "charge_correction_in_that_eV": 0.73, "film's_bonds_changed": {"broken": {"Si–N": 1}, "made": {"Si–N": 1}}, "neighbours_Å": "N 2.08, N 2.50, N 2.56, N 2.66", "guest's_Bader_charge_e": 1.28, "cell's_moment_μB": 0, "atoms_within_3.6_Å_of_the_guest_xyz": "N 0.48 -1.06 1.73; N 2.05 1.43 0.16; N -1.04 1.85 1.44; N 1.50 -2.12 -0.55; N 0.66 1.55 -2.15; Si 0.83 -2.54 0.99; Si -2.40 1.99 0.34; Si 1.40 2.64 -0.97; N -1.81 2.49 -1.15; N -3.29 0.52 0.29; Si 1.60 0.26 -2.93; Si 1.30 -0.48 3.08; Si 0.76 -2.61 -2.05; Si -1.36 1.02 2.97; Si -0.93 2.11 -2.62; N 0.96 -1.36 -3.19"}}}, "+4": {"mean_from_its_crystal_eV": {"r²SCAN": 6.93, "r²SCAN+rVV10": 6.65, "PBEsol": 6.2}, "mean_from_the_free_atom_eV": {"r²SCAN": 3.8, "r²SCAN+rVV10": 3.26, "PBEsol": 2.63, "HSE06": 3.25, "DD-PBE0": 3.25}, "r²SCAN_lowest_sites": {"cell 1": {"from_its_crystal_eV": 7.54, "charge_correction_in_that_eV": 2.57, "film's_bonds_changed": {"broken": {"Si–N": 1}, "made": {"Si–N": 2}}, "neighbours_Å": "N 2.31, N 2.35, N 2.40", "guest's_Bader_charge_e": 1.32, "cell's_moment_μB": 0.0, "atoms_within_3.6_Å_of_the_guest_xyz": "N 1.69 1.29 -0.91; N -1.28 1.65 -1.08; N 0.61 1.74 1.52; N -0.11 0.25 -2.89; N 2.30 -1.77 0.68; Si 1.42 2.65 0.23; N 0.94 -0.64 2.87; Si -2.79 0.86 -1.15; Si 1.46 0.87 -2.65; N -1.50 -2.64 -0.89; Si 1.70 0.89 2.72; N -0.08 -2.87 1.70; Si 1.40 -2.15 2.18; Si -0.89 2.17 2.49; N -3.40 -0.57 -0.45; N -2.35 2.09 1.71; Si -0.37 -3.56 0.14"}, "cell 2": {"from_its_crystal_eV": 6.54, "charge_correction_in_that_eV": 2.58, "film's_bonds_changed": {"broken": {"Si–N": 3}, "made": {"Si–N": 3}}, "neighbours_Å": "N 1.98, N 1.98, N 2.12, N 2.31", "guest's_Bader_charge_e": 2.15, "cell's_moment_μB": 0, "lowest_empty_level": {"over_the_film's_valence_edge_eV": 0.69, "share_on_the_guest": 0.32}, "atoms_within_3.6_Å_of_the_guest_xyz": "N -0.73 -1.12 1.46; N -0.39 0.29 -1.92; N 2.12 -0.09 0.13; N 0.50 2.11 0.78; N -1.75 -1.90 -1.16; Si 2.21 1.59 0.84; Si -1.88 -0.54 -2.27; Si 0.63 1.52 -2.52; Si -0.58 2.16 2.24; N -1.94 1.18 2.27; N 0.41 -3.20 -0.07; Si -2.11 -0.50 2.39; Si -0.79 -2.91 1.17; Si -0.38 -2.95 -1.59; Si 3.10 -0.05 -1.42; N 1.76 -1.06 2.76; Si 2.80 -1.45 1.47; N -2.69 2.22 -0.08; N 2.23 0.84 -2.57; Si 0.10 -1.52 3.16; N 0.50 3.06 -1.78"}, "cell 3": {"from_its_crystal_eV": 7.67, "charge_correction_in_that_eV": 3.02, "film's_bonds_changed": {"broken": {"Si–N": 2}, "made": {"Si–N": 2}}, "neighbours_Å": "N 1.99, N 2.00, N 2.22, N 2.30, N 2.37, N 2.47", "guest's_Bader_charge_e": 2.23, "cell's_moment_μB": 0, "lowest_empty_level": {"over_the_film's_valence_edge_eV": 0.72, "share_on_the_guest": 0.31}, "atoms_within_3.6_Å_of_the_guest_xyz": "N 0.44 1.87 -0.51; N -1.64 -1.12 -0.23; N 1.43 -1.67 0.32; N 0.34 -0.79 -2.14; N -1.63 0.95 1.44; N 1.75 0.84 1.54; Si 0.97 2.41 1.04; Si -2.62 -0.37 0.92; Si 2.75 -0.37 0.63; Si 1.09 -2.25 -1.42; Si -1.42 -0.90 -2.76; Si -1.60 -2.82 -0.19; Si -1.91 2.61 0.95; Si -0.36 2.99 -1.56; N -2.45 0.41 -2.34; N 3.40 0.10 -0.86; N -0.33 -3.25 -1.41"}, "cell 4": {"from_its_crystal_eV": 5.96, "charge_correction_in_that_eV": 2.78, "film's_bonds_changed": {"broken": {"Si–N": 3}, "made": {"Si–N": 2}}, "neighbours_Å": "N 2.00, N 2.05, N 2.09, N 2.12, N 2.56", "guest's_Bader_charge_e": 2.21, "cell's_moment_μB": 0, "lowest_empty_level": {"over_the_film's_valence_edge_eV": 1.14, "share_on_the_guest": 0.24}, "atoms_within_3.6_Å_of_the_guest_xyz": "N 1.13 -1.48 0.71; N -1.49 -0.34 1.37; N 0.47 2.03 -0.24; N 0.56 0.17 -2.03; N -1.04 -2.25 -0.64; Si 0.65 -2.71 -0.35; Si -2.31 -1.55 0.42; Si 1.44 1.62 -1.79; N -2.09 1.28 -1.42; Si -1.23 2.54 -0.68; Si 2.07 -1.50 2.05; Si -1.27 0.12 3.03; Si 1.48 -1.04 -2.87; N 1.39 -2.48 -1.89; N 0.40 0.19 3.44; Si 1.17 3.08 1.11; N -1.95 2.82 0.79; Si -1.82 0.56 -3.00"}}}}, "charges_with_no_value": {"+1": "In r²SCAN much of the spin lies in the film, away from the guest, in most or all of the cells.", "+3": "In r²SCAN a hole lies in the film, or in a new bond between its anions, in most or all of the cells."}, "doubts": ["Some of these results are doubtful; see the notes after them."], "notes_on_the_results": {"doubts": ["No lower charge than the stablest was tried.", "At charge 0 in cell 1, the guest binds to or undoes a flaw of the cell's own (N with 2 bonds, N with 4 bonds), which may hold some of the charge, and may be rarer in a real film.", "At charge 0 in cell 2, the guest binds to or undoes a flaw of the cell's own (N with 4 bonds), which may hold some of the charge, and may be rarer in a real film.", "At charge 0 in cell 3, the guest binds to or undoes a flaw of the cell's own (N with 2 bonds, N with 4 bonds), which may hold some of the charge, and may be rarer in a real film.", "At charge 0 in cell 4, the guest binds to or undoes a flaw of the cell's own (N with 2 bonds, N with 4 bonds, Si with 5 bonds), which may hold some of the charge, and may be rarer in a real film.", "At charge +2 in cell 1, the guest binds to or undoes a flaw of the cell's own (N with 2 bonds, N with 4 bonds), which may hold some of the charge, and may be rarer in a real film.", "At charge +2 in cell 2, the guest binds to or undoes a flaw of the cell's own (N with 2 bonds, N with 4 bonds), which may hold some of the charge, and may be rarer in a real film.", "At charge +2 in cell 3, the guest binds to or undoes a flaw of the cell's own (N with 2 bonds), which may hold some of the charge, and may be rarer in a real film.", "At charge +2 in cell 4, the guest binds to or undoes a flaw of the cell's own (N with 2 bonds), which may hold some of the charge, and may be rarer in a real film.", "At charge +4 in cell 1, in r²SCAN, r²SCAN+rVV10, PBEsol, HSE06 and DD-PBE0, a hole lies in the film, or in a new bond between its anions.", "At charge +4 in cell 1, the state in r²SCAN, r²SCAN+rVV10, PBEsol, HSE06 and DD-PBE0 has opposite spins on different atoms, but the structure was found without spin.", "At charge +4 in cell 1, the guest binds to or undoes a flaw of the cell's own (N with 2 bonds, N with 4 bonds), which may hold some of the charge, and may be rarer in a real film.", "At charge +4 in cell 2, the guest binds to or undoes a flaw of the cell's own (N with 2 bonds, N with 4 bonds), which may hold some of the charge, and may be rarer in a real film.", "At charge +4 in cell 3, the guest binds to or undoes a flaw of the cell's own (N with 2 bonds), which may hold some of the charge, and may be rarer in a real film.", "At charge +4 in cell 4, the guest binds to or undoes a flaw of the cell's own (N with 2 bonds, N with 4 bonds, Si with 5 bonds), which may hold some of the charge, and may be rarer in a real film.", "At charge +4, the cells' sites rank quite differently in HSE06 and DD-PBE0 than in r²SCAN, so the mean there is probably too high, and its levels unsure."]}, "run_times": ["the guest's starting places, by geometry alone, 4 runs: 13 to 14 s each on 4 vCPUs (AMD EPYC).", "relaxations with a learned potential, and not DFT, 40 runs (113 atoms): 3 to 36 s each on one shared H100.", "relaxations at each charge, in r²SCAN at the searches' cutoff, in our DFT code, 4 runs (113 atoms): 1,047 to 1,576 s each on 8 vCPUs (AMD EPYC, Intel Xeon).", "relaxations at each charge, in r²SCAN at the searches' cutoff, in our DFT code, 7 runs (113 atoms): 59 to 3,099 s each on 4 vCPUs (AMD EPYC, AMD EPYC 9755, Intel Xeon).", "single points in r²SCAN, then r²SCAN+rVV10, then PBEsol, with the search for lower states, in our DFT code, 20 runs (112 to 113 atoms): 47 to 592 s each on 8 vCPUs (AMD EPYC, AMD EPYC 9755, Intel Xeon).", "single points in HSE06, then DD-PBE0, with the search for lower states, in our DFT code, 15 runs (112 to 113 atoms): 12 to 27 s each on one H200.", "relaxations of the film with the guest taken out, in r²SCAN at the searches' cutoff, in our DFT code, 5 runs (112 atoms): 205 to 1,102 s each on 4 vCPUs (AMD EPYC, AMD EPYC 9755, Intel Xeon).", "single points in r²SCAN, with the search for lower states, in our DFT code, 5 runs (112 atoms): 44 to 159 s each on 8 vCPUs (AMD EPYC, AMD EPYC 9755).", "single points in HSE06, then DD-PBE0, with the search for lower states, in our DFT code, 5 runs (113 atoms): 14 to 28 s each on one H100.", "the free atom in r²SCAN, in our DFT code (1 atoms): 185 s on 8 vCPUs (AMD EPYC).", "the free atom in r²SCAN+rVV10, in our DFT code (1 atoms): 380 s on 8 vCPUs (AMD EPYC).", "the free atom in PBEsol, in our DFT code (1 atoms): 100 s on 8 vCPUs (AMD EPYC).", "the free atom in HSE06, in our DFT code (1 atoms): 107 s on 8 vCPUs (AMD EPYC).", "the free atom in DD-PBE0, in our DFT code (1 atoms): 136 s on 8 vCPUs (AMD EPYC).", "the guest's own crystal, relaxed in r²SCAN, in our DFT code (4 atoms): 27 s on 8 vCPUs (AMD EPYC).", "the guest's own crystal, relaxed in r²SCAN+rVV10, in our DFT code (4 atoms): 42 s on 8 vCPUs (AMD EPYC).", "the guest's own crystal, relaxed in PBEsol, in our DFT code (4 atoms): 17 s on 8 vCPUs (AMD EPYC)."]}